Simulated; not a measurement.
{"formula": "Sc4CuAl3", "space_group": "P4/mmm", "property": "relaxed structure and formation energy", "method": {"name": "r²SCAN", "program": "dft", "known_error": "On alloys and other crystals with few anions or none in our tests, it missed measured formation enthalpies by 0.05 eV per atom and volumes by 1.5% on average. Its competing phases and elements may have used any of our builds. Put on one zero, their energies agreed within 0.13 meV per atom in nine of ten, but about one magnetic run in fifty ended in another state."}, "notes": ["The hull is built from a list of measured and predicted phases of these elements, in the same method. Most of those were relaxed by a learned potential and then loosely by DFT, which in a few left the potential's cell as it was.", "In our tests the cohesive energies of 22 transition metals missed by 0.4 eV per atom on average, and a compound carries its elements' errors in proportion.", "The states at the Fermi level are averaged over about 0.1 eV.", "A label such as Sc1 counts that element's sites, in the structure's order.", "The formation energy is relative to hcp Sc (ferromagnetic in r²SCAN, unlike the real metal; the moments lower that metal by about 40 meV per Sc atom), fcc Cu and fcc Al.", "Our list of phases has no other structure of this formula, so none was compared."], "structure": {"cell": {"a": 3.204, "c": 14.625}, "sites": [["Sc", "2g", 0, 0, 0.1111], ["Sc", "2g", 0, 0, 0.3702], ["Cu", "1c", 0.5, 0.5, 0], ["Al", "1d", 0.5, 0.5, 0.5], ["Al", "2h", 0.5, 0.5, 0.24]], "relaxed_in": "r²SCAN", "before_relaxation": {"source": "a calculated one from the Alexandria database", "space_group": "P4/mmm", "cell": {"a": 3.204, "c": 14.782}, "sites": [["Sc", "2g", 0, 0, 0.1114], ["Sc", "2g", 0, 0, 0.3704], ["Cu", "1c", 0.5, 0.5, 0], ["Al", "1d", 0.5, 0.5, 0.5], ["Al", "2h", 0.5, 0.5, 0.2403]]}}, "values": {"formation_energy_eV_per_atom": -0.421, "energy_above_hull_meV_per_atom": 27, "cohesive_energy_eV_per_atom": 4.27, "band_gap_eV": 0.0, "states_at_fermi_level_per_eV_per_atom": 0.58, "unenhanced_sommerfeld_coefficient_mJ_per_K2_per_mol_of_atoms": 1.38, "density_g_per_cm3": 3.59, "volume_Å3_per_atom": 18.76, "magnetic_order": "none", "dimensions_of_bonding": 3, "is_polar": false, "nearest_neighbours_Å": {"Sc–Cu": 2.79, "Sc–Al": 2.95}, "neighbours": {"Sc1": "4 Cu at 2.79 Å, 4 Al at 2.95 Å and 5 Sc (4 at 3.20 and 1 at 3.25 Å)", "Sc2": "8 Al at 2.96 Å and 4 Sc at 3.20 Å [cuboctahedron]", "Cu": "8 Sc at 2.79 Å and 4 Cu at 3.20 Å", "Al1": "8 Sc at 2.96 Å and 4 Al at 3.20 Å [cuboctahedron]", "Al2": "8 Sc (4 at 2.95 and 4 at 2.96 Å) and 4 Al at 3.20 Å"}, "shortest_distances_of_other_pairs_Å": {"Cu–Al": 3.51}, "lowest_mixture_of_other_formulas": [{"formula": "Sc5Cu2Al4", "space_group": "Pbam", "share_of_atoms": 0.688, "formation_energy_eV_per_atom": -0.461, "structure_is_by_analogy": true}, {"formula": "Sc2Al", "space_group": "P6_3/mmc", "share_of_atoms": 0.188, "formation_energy_eV_per_atom": -0.376, "structure_is_from": "the Materials Project"}, {"formula": "ScAl", "space_group": "Pbam", "share_of_atoms": 0.125, "formation_energy_eV_per_atom": -0.479, "structure_is_from": "OQMD"}], "energy_above_that_mixture_meV_per_atom": 27}, "notes_on_the_results": {"notes": ["DFT reaches this structure both by itself and after a learned potential has taken the relaxation's first steps. No distortion of lower symmetry was looked for, except any that an order of spins or orbitals brings, so the crystal may be unstable against one.", "No lower state came from starting with parallel or opposed spins."]}, "run_times": {"relaxation_and_ground_state": ["The learned potential PET-MAD, first guess at the structure, which DFT may not use (8 atoms): 18 s on 4 vCPUs (AMD EPYC).", "r²SCAN single point, 11 runs: from 8 s (8 atoms, 256 k-points, light settings) to 37 s (16 atoms, 128 k-points, spin-polarised, light settings) on 4 vCPUs (AMD EPYC), summing to 3.4 min.", "r²SCAN single point (16 atoms, 128 k-points, spin-polarised, light settings): 13 s on 16 vCPUs (AMD EPYC).", "r²SCAN relaxation, 3 runs (8 atoms): from 12 s (256 k-points, 2 steps) to 30 s (256 k-points, 9 steps) on 4 vCPUs (AMD EPYC), summing to 55 s.", "r²SCAN single point with band energies (8 atoms, 288 k-points, bands at 162 k-points): 17 s on 4 vCPUs (AMD EPYC).", "Together these used 23 vCPU-minutes."]}}